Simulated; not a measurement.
{"fragment": "SiH2Cl2", "formula": "SiH2Cl2", "covered_by": "Ni*, 24 in the cell, or 22.9 a nm²", "face": "δ-Ni₂Si(100)", "about": "Part of a network of reactions for the thermal atomic layer deposition of Ni2Si on itself. The slab was cut from the crystal at rev-vdW-DF2's lattice (a = 5.016, b = 3.715, c = 7.040 Å), and is 6.9 Å thick, with its lowest 44% of atoms held and Ni outermost. In rev-vdW-DF2 it had the lowest surface energy, by only 1 to 3%, of 57 endings of 9 low-index faces that aren't polar, each in its smallest cell, at chemical potentials midway between those of the film's equilibria with its two neighbouring solids. In rev-vdW-DF2's tests of this slab with Cl, CO and an adatom, a finer k-mesh than the energies' moved an energy of adsorption by up to 0.007 eV (0.5%), a wider cell (where the site was the same) by 0.009 eV (0.7%), and more held layers by 0.07 eV (5.0%), where the percentages are of those energies' mean size. The film is taken to be this form of the crystal, though it may grow in another, or be amorphous.", "method": "Plane-wave PAW DFT in our DFT code. rev-vdW-DF2 made the structures and vibrations, from starts that learned potentials proposed, and r²SCAN+rVV10, optB88-vdW and RPBE are single points on those structures. optB88-vdW is close kin to rev-vdW-DF2, so their agreement shows little. RPBE has no dispersion, so it binds large fragments too weakly, to the slab and to each other. A star marks what is adsorbed. Energies are electronic, with no zero-point energy unless they say so. PET-MAD ran with D3 dispersion. The slab is Ni48Si24, with its lowest 32 atoms held, in a cell of 1.05 nm² by 27.5 Å, with a dipole correction. Its k-mesh is 2×2 shifted for structures and 3×3 for energies, which are extrapolated from a Gaussian smearing of 0.2 eV. Each energy had a search for lower electronic states. rev-vdW-DF2's also tested for a magnet, and the other methods have spin only where it found one. In a bond or a structure the slab's atoms are marked (s) and the layer's (l), and z is from the slab's highest atom under the layer alone. Atoms count as bonded within 1.22 times the sum of their covalent radii plus 0.1 Å, and hollows of different stacking aren't told apart. Wavenumbers are with the slab held still, so by the reduced mass the stretch of a bond to one of its atoms is too low, by up to about half where that atom is much the lighter. The layer is held still too, so the stretch of a heavy atom's bond to one of its light atoms can be several times too low. The layer serves as the surface. Its atoms stay near their places in the lowest arrangement found in which all touch the slab, and none of the slab's moves by over about 1.8 Å. Each energy is taken against that layer alone. Whatever the equation names is added to the whole layer. Whether such a layer would form, or last at a process's temperature, isn't tested here.", "the_layer_alone_in_rev-vdW-DF2": {"copies_by_their_bonds": {"Ni to 1 Ni": 8, "Ni to 3 Ni and 2 Si": 4, "Ni to 3 Ni": 4, "Ni to 1 Ni and 1 Si": 4, "Ni to 4 Ni and 1 Si": 4}, "contacts_of_bonding_length_between_copies": {"Ni–Ni": 72}}, "known_errors": ["Against 9 binding energies of H, O and small molecules on Ru, Rh and Ir, derived from measurements, the mean absolute error was 0.33 eV (29% of the mean size) in rev-vdW-DF2, 0.49 (43%) in r²SCAN+rVV10, 0.33 (29%) in optB88-vdW and 0.29 (25%) in RPBE. In rev-vdW-DF2, all of them were too strong. RPBE's error is mostly that of NH₃ and two alkanes, which it binds too weakly or not at all. In rev-vdW-DF2, 7 differences between them of over 0.2 eV (0.61 on average) were 25% off, and 100% had the right sign. So rev-vdW-DF2 missed our pass mark (0.2 eV and 25%, with differences under 50% off and 85% right in sign). Trends between faces are barely tested. No measured case had a halogen, a precursor or a large ligand, or was on Mo or a compound.", "That check is of clean faces. Among spectators only two values were checked, water's binding among O on Ru and CO's barrier to burning among O on Rh (with 0.44 of a layer, against the measured 0.5), and the mean absolute error was 0.18 eV (20% of the mean size) in rev-vdW-DF2, 0.33 (37%) in r²SCAN+rVV10, 0.18 (21%) in optB88-vdW and 0.27 (30%) in RPBE. These are too few for a pass.", "A lower arrangement may exist. A fragment that is no step's reactant has seldom had such a start.", "Of 161 random states and tops on covered faces, a search twice as long from another seed found one lower by over 0.1 eV for 29 (18%), by 1.12 eV at most, and only a higher one for 25. It found one for 1 of the 2 that had none.", "In 14 random cases with no spin in the narrower cells, VASP's r²SCAN+rVV10 gave the saddles' heights over their two ends within 0.008 eV of this program's on average (1.0% of their mean size), and 0.04 eV at worst."], "search": "The learned potential PET-MAD relaxed 112 starts, and then 64 changes to the lowest. The starts brought the free molecule down onto the layer, so a lower form may lie behind a barrier. Another learned potential relaxed the lowest again, with more starts. DFT relaxed 5 of the proposed structures.", "reaction": "SiH2Cl2(g) → SiH2Cl2*", "its_energy_eV": {"covered": {"rev-vdW-DF2": -0.97, "r²SCAN+rVV10": -1.13, "optB88-vdW": -1.01, "RPBE": -0.03, "range": "1.10 eV, 140% of their mean size (0.16 eV without RPBE)", "signs": "too near zero to tell"}, "clean": {"rev-vdW-DF2": -1.85, "r²SCAN+rVV10": -2.15, "optB88-vdW": -1.72, "RPBE": -1.02}}, "rise_from_the_clean_face_eV": {"rev-vdW-DF2": 0.88, "r²SCAN+rVV10": 1.02, "optB88-vdW": 0.71, "RPBE": 0.99, "range": "0.31 eV, 34% of their mean size (0.31 eV without RPBE)", "signs": "agree"}, "in_rev-vdW-DF2": {"bonded": "Cl to 1 Ni (×2)", "bonded_on_the_clean_face": "Si to 2 Ni; H to 1 Ni (×2)", "bonds_to_the_slab_Å": {"Cl1–Ni(l)": [2.32], "Cl5–Ni(l)": [2.32]}, "own_bonds_Å": {"Cl1–Si2": 2.09, "Si2–H3": 1.48, "Si2–H4": 1.48, "Si2–Cl5": 2.09}, "bader_charge_e": 0.02, "bader_charges_e": {"Cl1": -0.71, "Si2": 2.69, "H3": -0.62, "H4": -0.62, "Cl5": -0.71}, "work_function_eV": {"the_layer_alone": 4.95, "with_it": 4.11}, "moment_of_the_cell_μB": {"the_layer_alone": 10.81, "with_it": 10.15}, "wavenumbers_cm-1": "39 40 45 94 138 144 172 454 496 531 640 779 852 2176 2217", "structure_Å": "Cl1 0.00 0.00 4.69; Si2 -0.45 2.00 5.08; H3 0.37 2.87 4.20; H4 -0.29 2.17 6.54; Cl5 -2.47 2.35 4.69; Ni(l) 0.03 -0.18 2.38; Ni(l) -2.65 2.37 2.38"}, "notes": ["SiH2Cl2* is bound differently on the clean face (Si to 2 Ni; H to 1 Ni (×2)), so the two faces' values are of unlike states."], "doubts": ["Some of these results are doubtful; see the notes after them."], "notes_on_the_results": {"doubts": ["SiH2Cl2* has a moment in r²SCAN+rVV10 that differs from rev-vdW-DF2's by over 2 μB, so that energy may include the slab's own magnetism.", "In rev-vdW-DF2 1 of 5 starts of SiH2Cl2* didn't stay as they were. The lowest of those became SiHCl2* + H*, 1.14 eV below the given state, which may be short-lived.", "On PET-MAD 98 of 112 starts of SiH2Cl2* broke up, so it may split as it lands. Its state is only the lowest that stayed whole.", "On PET-MAD 42 of 112 starts of SiH2Cl2* on the clean face broke up, so it may split as it lands. Its state is only the lowest that stayed whole.", "The layer alone has a moment in r²SCAN+rVV10 that differs from rev-vdW-DF2's by over 2 μB, so that energy may include the slab's own magnetism."]}, "run_times": ["a search for a fragment's layers with the learned potential PET-MAD (97 atoms): 2,556 s on 16 vCPUs (AMD EPYC).", "anneals by molecular dynamics, and relaxations with a learned potential, and not DFT (96 atoms): 114 s on one shared H100.", "relaxations with a learned potential, and not DFT, 2 runs (96 to 101 atoms): 1 to 15 s each on one shared H100.", "rev-vdW-DF2 relaxation of a slab in our DFT code, 9 runs (96 to 101 atoms): 242 to 769 s each on 16 vCPUs (AMD EPYC, Intel Xeon).", "rev-vdW-DF2 single point on a slab in our DFT code, with a search for lower electronic states, 3 runs (96 atoms): 281 to 377 s each on 16 vCPUs (AMD EPYC, Intel Xeon).", "a search for a fragment's poses with the learned potential PET-MAD (101 atoms): 1,524 s on 16 vCPUs (Intel Xeon).", "r²SCAN+rVV10 single point on a slab in our DFT code, with a search for lower electronic states (96 atoms): 3,176 s on 16 vCPUs (Intel Xeon).", "optB88-vdW single point on a slab in our DFT code, with a search for lower electronic states (96 atoms): 814 s on 16 vCPUs (Intel Xeon).", "RPBE single point on a slab in our DFT code, with a search for lower electronic states (96 atoms): 301 s on 16 vCPUs (Intel Xeon).", "rev-vdW-DF2 single point on a slab in our DFT code, with a search for lower electronic states (101 atoms): 167 s on 32 vCPUs (AMD EPYC).", "rev-vdW-DF2 force constants of an adsorbate by finite differences in our DFT code (101 atoms): 2,667 s on 16 vCPUs (Intel Xeon).", "r²SCAN+rVV10 single point on a slab in our DFT code, with a search for lower electronic states (101 atoms): 620 s on 32 vCPUs (AMD EPYC).", "optB88-vdW single point on a slab in our DFT code, with a search for lower electronic states (101 atoms): 195 s on 32 vCPUs (AMD EPYC).", "RPBE single point on a slab in our DFT code, with a search for lower electronic states (101 atoms): 152 s on 32 vCPUs (AMD EPYC)."]}